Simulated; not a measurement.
{"formula": "EuB6", "space_group": "Pm-3m", "property": "plasma frequency and Fermi velocity", "method": {"name": "r²SCAN", "program": "The DFT code and BoltzTraP2 26.3.1", "known_error": "In our tests on 28 metals, its plasma frequencies missed the measured ones by 13% in the median and were mostly too high, most of all in the magnets Fe and FeSn, at 1.7 and 2.6 times the measured."}, "notes": ["BoltzTraP2 interpolated the bands from 8712 irreducible k-points. The sums over the Fermi surface are at 300 K, without spin–orbit coupling, averaged over magnetic domains. The plasma frequency is Drude's, unscreened. All electrons are taken to have one mean free path λ, which isn't calculated. Correlations that make electrons heavier are left out.", "These are the figures of the magnetic order that is given, and can change much with that order.", "The remaining notes are on the crystal's structure and ground state.", "r²SCAN puts Eu's filled 4f levels too high, which narrows the gap of a compound of divalent Eu or closes it, and its volume can be 5% too small. It also binds trivalent Eu too weakly, by about 0.6 eV for each Eu atom beyond its usual error, in our test against measurement.", "r²SCAN can choose the wrong magnetic order in a metal."], "caution": "The crystal's structure or ground state is in some doubt; see the notes after the results.", "structure": {"cell": {"a": 4.153}, "sites": [["Eu", "1a", 0, 0, 0], ["B", "6f", 0.2016, 0.5, 0.5]], "relaxed_in": "r²SCAN", "starting_structure": "a measured one from the Crystallography Open Database"}, "values": {"plasma_frequency_eV": 1.69, "rms_fermi_velocity_1e5_m_per_s": 2.06, "resistivity_times_mean_free_path_1e-16_ohm_m2": 48.2}, "measured": ["Measured: plasma energy 0.409 eV (single crystal, 20 K, sum rule on the measured Drude optical conductivity).", "Measured: plasma energy 0.606 eV (single crystal, 6 K, optical reflectivity)."], "ground_state": {"method": "r²SCAN", "program": "dft", "energy_above_hull_meV_per_atom": 0, "magnetic_order": "antiferromagnetic", "kind_of_order_is_decided_in_this_method": false}, "notes_on_the_results": {"notes": ["On their own k-mesh, these sums have 0.26 states per eV and atom at the Fermi level.", "The remaining notes are on the crystal's structure and ground state.", "The magnetic order is undecided, since the lowest states are too close to rank with confidence."]}, "run_times": {"this_property": ["r²SCAN single point with band energies, 35 runs (28 atoms, 432 k-points, spin-polarised): from 26 s (bands at 40 k-points) to 2.4 min (bands at 544 k-points) on 16 vCPUs, summing to 36 min.", "BoltzTraP2, band interpolation and Boltzmann transport, 5 runs (28 atoms, 34 bands): from 23 s (198 irreducible k-points) to 32 s (1,224 irreducible k-points) on 4 vCPUs (Intel Xeon), summing to 2.2 min.", "BoltzTraP2, band interpolation and Boltzmann transport, 2 runs (28 atoms, 34 bands): 2.1 min (3,168 irreducible k-points) and 9.2 min (8,712 irreducible k-points) on 32 vCPUs (AMD EPYC).", "Together these used 16 vCPU-hours."]}}